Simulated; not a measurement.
{"molecule": "Si(NHMe)", "what": "The cross section and rate for the ionisation of (methylamido)silicon by electrons, with its polarisability, in the gas", "formula": "CH4NSi", "ligands": {"NHMe": "methylamido"}, "about": "Each species is calculated as one molecule in vacuum, in its lowest form found. Molecules are chosen to fill series, and some have never been made.", "series": ["The ions of M(NHMe), in the gas", "The ions of SiX, in the gas", "The ions of SiHₙ(NHMe), in the gas", "The ions of SiMeₙ(NHMe), in the gas", "The ions of SiFₙ(NHMe), in the gas", "The ions of SiClₙ(NHMe), in the gas"], "method": {"structure": "The lowest form found of the neutral, a doublet, from starts that the learned potential OrbMol-v2 proposed. It was relaxed in ωB97X-D3(BJ), in PySCF.", "cross_section": "The binary-encounter-Bethe (BEB) model of Kim and Rudd (Phys. Rev. A 50, 3954), a formula with no fitted constant, on the binding and kinetic energies of Hartree–Fock orbitals from PySCF 2.15.1. Those are in def2-TZVP. The level with the largest share (96%) of the orbital that ωB97X-D3(BJ)'s ion lacks is moved to ωB97M-V's vertical ionisation energy, as is any that lies above that, and the others keep Hartree–Fock's energies, which are often too deep. The rates depend strongly on those levels, so they're rougher than the peak. It's the total over all the ions that a collision gives, but leaves out excitation followed by autoionisation. Orbitals of like energies are listed together. Atoms beyond Ne have that basis uncontracted, and SBKJC core potentials, after Huo and Kim (Chem. Phys. Lett. 319, 576). Ionisation from those cores is left out.", "on_G₀W₀'s_levels": "The same sum, on ωB97X-D3(BJ)'s orbitals in that basis, with their binding energies from PySCF's G₀W₀ (density-fitted, by analytic continuation), and with no level moved. Each estimates a band of the photoelectron spectrum, without spin–orbit coupling, though beyond about 20 eV a real band often breaks up into satellites. Levels that DFT puts deeper than 40 eV only keep DFT's energies, and are marked so. A level's make-up is Löwdin's, in the free atoms' orbitals. Each spin has levels of its own, which only roughly stand for the ion's multiplets.", "dipole_and_polarisability": "ωB97M-V without its VV10 term, in PySCF, with all electrons in x2c-TZVPPall and diffuse functions. The polarisability is the electronic part alone, from the dipole in small static fields."}, "checks_against_measurements": ["On 13 measured peak cross sections of main-group molecules (etchants, CO2 and halides of Si, Ga, Ge and Sn), BEB on Hartree–Fock's levels is off by a mean of 1.54 Å² (20.6%), and it misses the limits that were set beforehand (20% in values, 50% in their differences, and 85% of those with the right sign). Its mean signed error is -9.8%, and its largest is 3.71 Å². Its differences between related molecules are 38% off, and 10 of the 11 that are clearly not zero have the right sign. On those 13, BEB on G₀W₀'s levels is off by 22.7%, and misses the limits too. On 7 more (alcohols, oxides of nitrogen and C2H2), which are too few to judge, the two are off by 12.5% and 20.6%, or 16.1% and 19.5% with a rough value for SiMe4.", "The rates, and the cross sections away from the peak, aren't checked.", "On 240 measured photoelectron bands up to 20 eV, of 50 small closed-shell molecules with no metal (matched in order), G₀W₀ is off by a mean of 0.24 eV (1.6%) and at most 1.0 eV, which passes the limit of 3% that was set beforehand. On 58 measured first bands of closed shells, many with heavy atoms, G₀W₀ is off by a mean of 0.15 eV (1.3%) and at most 0.5 eV, which passes the limit of 3% that was set beforehand. Radicals' aren't checked.", "On 16 measured polarisabilities (of hydrides, halides, three metallocenes and OsO4), ωB97M-V is off by a mean of 0.31 Å³ (3.6%), which passes the limit of 6% that was set beforehand, as do its trends. It had no case like this one, so this counts as unchecked."], "vertical_ionisation_energy_eV": {"ωB97M-V": 6.51, "PBE0-D3(BJ)": 6.82, "r²SCAN-D4": 6.88, "B2GP-PLYP-D3(BJ)": 6.64, "CCSD(T)": 6.69}, "Hartree–Fock_orbitals_[binding_eV,kinetic_eV,electrons]": [[7.1, 12.6, 1, "moved to the ionisation energy"], [10.2, 16.1, 1], [10.9, 36.9, 2], [11.4, 21.5, 1], [14.7, 29.1, 2], [16.3, 27.0, 2], [16.6, 37.0, 1], [16.9, 34.8, 1], [18.8, 30.5, 1], [19.3, 28.2, 1], [24.9, 37.7, 2], [32.1, 47.4, 2], [306.4, 436.0, 2], [423.5, 601.9, 2]], "BEB_cross_section_Å²": {"8 eV": 0.472, "10 eV": 1.04, "12 eV": 1.78, "15 eV": 2.96, "20 eV": 4.85, "30 eV": 7.35, "50 eV": 9.03, "70 eV": 9.13, "100 eV": 8.57, "200 eV": 6.5, "500 eV": 3.69, "1000 eV": 2.21}, "its_peak": {"eV": 62, "Å²": 9.17}, "BEB_rate_coefficient_for_Maxwellian_electrons_m³_per_s": {"kT = 2 eV": {"value": 1.2e-15, "with_the_methods'_highest_and_lowest_ionisation_energies": [9.7e-16, 1.2e-15]}, "kT = 3 eV": {"value": 5.5e-15, "with_the_methods'_highest_and_lowest_ionisation_energies": [4.7e-15, 5.5e-15]}, "kT = 5 eV": {"value": 2.2e-14, "with_the_methods'_highest_and_lowest_ionisation_energies": [2e-14, 2.2e-14]}, "kT = 10 eV": {"value": 8.3e-14, "with_the_methods'_highest_and_lowest_ionisation_energies": [7.9e-14, 8.3e-14]}}, "on_G₀W₀'s_levels": {"G₀W₀_levels_[binding_eV,kinetic_eV,electrons,make-up]": [[6.9, 12.9, 1, "96% Si 3p"], [10.2, 19.7, 1, "53% Si 3s, 26% Si 3p"], [10.3, 37.2, 2, "68% N 2p"], [11.0, 23.2, 1, "46% Si 3s, 24% Si 3p"], [14.0, 29.0, 2, "44% C 2p, 36% H 1s"], [15.4, 27.5, 2, "52% C 2p, 28% H 1s"], [15.7, 36.2, 2, "43% N 2p, 29% C 2p"], [17.5, 29.0, 2, "54% N 2p"], [22.3, 38.8, 2, "33% C 2s, 32% H 1s"], [27.7, 48.2, 2, "52% N 2s"], [280.4, 435.5, 2, "99% C 1s", "DFT's"], [392.3, 601.4, 2, "100% N 1s", "DFT's"]], "BEB_cross_section_Å²": {"8 eV": 0.316, "10 eV": 0.833, "12 eV": 1.64, "15 eV": 2.88, "20 eV": 4.99, "30 eV": 7.71, "50 eV": 9.53, "70 eV": 9.65, "100 eV": 9.06, "200 eV": 6.87, "500 eV": 3.9, "1000 eV": 2.33}, "its_peak": {"eV": 62, "Å²": 9.69}, "BEB_rate_coefficient_for_Maxwellian_electrons_m³_per_s": {"kT = 2 eV": 1e-15, "kT = 3 eV": 5e-15, "kT = 5 eV": 2.2e-14, "kT = 10 eV": 8.6e-14}, "agreement": "Its first level, at 6.85 eV, is 5% above ωB97M-V's vertical ionisation energy. Its peak is 6% above that on Hartree–Fock's levels, and its rate at kT = 3 eV is 10% below theirs."}, "in_ωB97M-V": {"dipole_moment_D": 2.12, "mean_polarisability_Å³": 9.22}, "atoms_in_ωB97X-D3(BJ)_Å": "Si 0.000 0.000 0.000; C 0.066 -0.012 -2.841; N -0.482 -0.466 -1.565; H 0.482 -0.847 -3.415; H 0.867 0.704 -2.646; H -0.698 0.482 -3.449; H -1.231 -1.137 -1.680", "run_times": ["ωB97X-D3(BJ) relaxations of a neutral species, with its vibrations, and its single points in four functionals and with spin–orbit coupling, and its ions at that structure, its Hartree–Fock orbitals and its dipole in small fields, in PySCF (7 atoms): 446 s on 4 vCPUs (AMD EPYC).", "ωB97X-D3(BJ) single points of a neutral and its cation, with the neutral's Hartree–Fock orbitals and G0W0 levels, in PySCF (7 atoms): 17 s on 4 vCPUs (AMD EPYC)."]}